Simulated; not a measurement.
{"formula": "Co3Ga2Al2", "space_group": "R-3m", "property": "orbital make-up of the electronic states", "method": {"name": "r²SCAN, with Löwdin's projections of the states", "program": "our DFT code", "known_error": "In our tests on 61 crystals, our DFT code and VASP agreed within 0.05 eV on a centre and 1 point on a share nine times in ten, but another choice of orbitals often changes a share by 10 to 60% of itself, and typically moves a centre by 0.1 eV, or by 0.3 for an early metal's d and 0.7 for a metal's p."}, "notes": ["Our DFT code projects the states on free atoms' orbitals, made orthogonal by Löwdin's method, and our own script averages over energy, so counts and shares are approximate.", "A shell's centre is the mean energy of the middle 80% of its filled states, over all its element's atoms, and its marks are the means around their 10% and 90% points. Its count includes its share of the bonds, so a formally empty shell has one too.", "Energies are from the Fermi level, and states are counted down to −12 eV, or −17 for Ga 4s, Ga 4p and Al 3p. A shell may have gaps between its marks, so its centre is a mean and needn't be a level. Weight in a distant band can pull a mark far out, and the centre too.", "Densities of states are of both spins, and are converged to about 5%, except beside narrow peaks and in dips. Those at the Fermi level are averaged over about 0.1 eV, so beside a steep edge they take in its tail.", "The rest of the states lies in shells that aren't named, such as most elements' outer s, or in no orbital, as between the atoms. Most metals' empty p shells aren't projected on, so their neighbours' counts and shares take in part of that weight.", "The remaining notes are on the crystal's structure and ground state.", "r²SCAN puts the magnetic metals Cr, Fe and Co too low in energy beside many of their compounds, so one that has been made can seem unstable, most of all where that element is among its competing phases.", "r²SCAN can give a metal moments that are too large, or that the real one lacks, and can choose the wrong order."], "caution": "The crystal's structure or ground state is in some doubt; see the notes after the results.", "values": {"filled_shells": {"Co 3d": {"electrons_per_atom": 8.0, "centre_eV": -1.9, "lower_mark_eV": -3.8, "upper_mark_eV": -0.7}, "Ga 4s": {"electrons_per_atom": 1.1, "centre_eV": -7.1, "lower_mark_eV": -10.0, "upper_mark_eV": -3.6}, "Ga 4p": {"electrons_per_atom": 2.3, "centre_eV": -3.85, "lower_mark_eV": -8.2, "upper_mark_eV": -1.1}, "Al 3p": {"electrons_per_atom": 2.2, "centre_eV": -4.3, "lower_mark_eV": -8.6, "upper_mark_eV": -1.3}}, "states_at_the_fermi_level_per_eV_per_atom": 0.46, "mean_states_per_eV_per_atom_in_ranges_from_the_fermi_level": {"−1.5 to 0 eV": 1.1, "−0.3 to 0 eV": 0.39, "0 to 0.3 eV": 0.56, "0 to 1.5 eV": 0.41}, "shares_at_the_fermi_level_percent": {"Co 3d": 70, "Ga 4p": 12, "Al 3p": 9, "Ga 4s": 1, "the rest": 8}, "states_at_the_fermi_level_per_eV_per_atom_of_its_element": {"Co 3d": 0.75, "Ga 4s": 0.024, "Ga 4p": 0.19, "Al 3p": 0.14}}, "structure": {"cell": {"a": 4.015, "c": 19.388}, "sites": [["Co", "3a", 0, 0, 0], ["Co", "6c", 0, 0, 0.2519], ["Ga", "6c", 0, 0, 0.127], ["Al", "6c", 0, 0, 0.3763]], "relaxed_in": "r²SCAN", "starting_structure": "a calculated one from the Alexandria database"}, "ground_state": {"method": "r²SCAN", "program": "our DFT code", "energy_above_hull_meV_per_atom": 92, "magnetic_order": "antiferromagnetic"}, "notes_on_the_results": {"notes": ["Within 1.5 eV of the Fermi level the density of states, per eV and atom and averaged over about 0.1 eV, is highest (1.88) at −1.00 eV. It stays above half of that from −2.28 to −0.73 eV, which reaches beyond those 1.5 eV. Within 1.5 eV of the Fermi level it is lowest (0.22) at +0.70 eV.", "The remaining notes are on the crystal's structure and ground state.", "In its magnetic order, a distortion strains the crystal by up to 0.6% and shifts atoms by up to 0.03 Å, which is averaged out in the structure that is given."]}, "run_times": {"this_property": ["Our DFT code, r²SCAN single point with density of states (14 atoms, 324 k-points, 1,600-point k-mesh for the density of states, spin-polarised): 2.1 min on 16 vCPUs (AMD EPYC)."]}}